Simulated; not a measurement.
{"material": "amorphous Zn₇₃Sn₂₇ oxide", "family": "amorphous oxide semiconductors", "design": {"base": "Zn", "second": "Sn", "second_percent": 27, "third": null, "third_percent": 0, "fourth": null, "fourth_percent": 0}, "nominal_atomic_percent": {"O": 55.95, "Sn": 11.89, "Zn": 32.16}, "method": "The learned potential PET-MAD-S 1.6 cooled 6 melts of about 101 atoms (starting temperature 3000 to 4000 K) at 66 to 87 K/ps, with its pressure corrected to DFT's, to 45% of their starting temperature, and then to 300 K in a few ps. r²SCAN+rVV10 then relaxed each glass's atoms and volume at 0 K. Springs kept the hot anions from pairing. So fast a quench leaves more disorder than a real glass has, and the composition may really crystallise or unmix. VASP then calculated the cells in r²SCAN+rVV10 at one k-point, without spin. A cell counts as relaxed if no force is over 0.15 eV/Å. A learned potential proposes how the ions follow a strain or a field, and directions in which it slides are pinned. That can leave one cell's modulus a fifth too high. The moduli are Voigt's averages, an upper bound. Neighbours are counted within 1.32 times the cation's usual distance to its three nearest anions, and their means are over the cations. The mean bond length averages each kind of bond's median. The formation energy is from the elements' crystals and molecules, whose runs had their own cutoff and k-meshes, with no correction. The electrons' responses are plain r²SCAN's. ε∞ is from our DFT code, by perturbation theory on a 3×3×3 mesh, with the cells as VASP had relaxed them. The ions' part of κ is VASP's, with Born charges from a finite field at one k-point. The spectrum is VASP's, of independent electrons on a 3×3×3 mesh, with the empty bands raised by HSE06's shift. Tauc's line is fitted where α is 30,000 to 200,000 per cm, and no gap is given where it ends well below the cells' lowest transitions. The index is at 633 nm, from our DFT code's ε∞, with that spectrum's dispersion.", "check_against_measurements": {"summary": "Against measurements on dense films and bulk glasses of oxides and oxynitrides, this method's mean error, and its root-mean-square error in a change, were: density 1% low and 5% (45 cases); Young's modulus 18% low and 21% (29 cases); index 1% high and 3% (34 cases); dielectric constant κ 3% low and 37% (76 cases); Tauc gap 13% low and 23% (31 cases, and 1 with no value). Over amorphous materials of all sorts, they were 1% high and 2% for 50 bond lengths, and 1% high and 13% for 53 coordination numbers. No formation energy or thermal conductivity was compared. Those cases had ε∞ from VASP's finite field at one k-point, so the index and κ with our DFT code's ε∞ haven't been compared with measurements.", "properties": {"density": {"bar": "met", "least_change_taken_as_resolved": "12%"}, "Young's modulus": {"bar": "missed, with an error in a change of 21% (23% among films), against a bar of 11% and 64% for predicting no change", "least_change_taken_as_resolved": "26%"}, "refractive index": {"bar": "missed, with an error in a change of 4.1% among films, against a bar of 3.5% and 19% for predicting no change", "least_change_taken_as_resolved": "7%"}, "dielectric constant κ": {"bar": "missed, with an error in a change of 37% (45% among films), against a bar of 15% and 90% for predicting no change", "least_change_taken_as_resolved": "57%"}, "mean bond length": {"bar": "missed, with an error in a change of 2.7% among films, against a bar of 2% and 22% for predicting no change", "least_change_taken_as_resolved": "4%"}, "mean coordination number": {"bar": "missed, with an error in a change of 13% (15% among films), against a bar of 10% and 69% for predicting no change", "least_change_taken_as_resolved": "17%"}}}, "density_g_per_cm3": {"mean": 5.977, "standard_error": 0.049, "cells": 6}, "youngs_modulus_gpa": {"mean": 102.968, "standard_error": 3.917, "cells": 6}, "refractive_index": {"mean": 2.146, "standard_error": 0.011, "cells": 4}, "static_dielectric_constant": {"mean": 14.605, "standard_error": 0.336, "cells": 4}, "mean_coordination": {"mean": 4.692, "standard_error": 0.05, "cells": 6}, "mean_bond_length_angstrom": {"mean": 2.018, "standard_error": 0.004, "cells": 6}, "formation_energy_ev_per_atom": {"mean": -1.619, "standard_error": 0.004, "cells": 6}, "reuss_lower_bound_on_youngs_modulus_gpa": 97.615, "neighbours": {"O": {"Sn": {"number": 1.186, "median_distance_angstrom": 2.056}, "Zn": {"number": 2.506, "median_distance_angstrom": 2.001}}, "Sn": {"O": {"number": 5.569, "median_distance_angstrom": 2.056}}, "Zn": {"O": {"number": 4.366, "median_distance_angstrom": 2.001}}}, "notes_on_the_results": {"remarks": ["HSE06's highest filled and lowest empty levels at Γ, which may be a defect's, lie 2.15, 2.06, 2.22, 2.10 eV apart in the cells. It puts the six levels on each side of the gap 1.22 eV further apart, on average, than r²SCAN does.", "No Tauc gap is given, since the fitted line ends below the cells' lowest transitions.", "The cells' own indices are 2.119, 2.171, 2.136, 2.159, and those cells' mean density is 6.024 g/cm³."]}, "run_times": ["r²SCAN response to a field in our DFT code, 4 runs (100 to 102 atoms): 26 to 28 s each on one H100."]}